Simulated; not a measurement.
{"formula": "Cu2WS4", "space_group": "I-42m", "property": "point defect", "of": {"defect": "Cu vacancy"}, "method": {"name": "r²SCAN+rVV10 supercell at one k-point, searched from several starting structures in PBEsol, corrected for its size, and set against HSE06's band edges", "program": "VASP 6.6.1, with our DFT code for the band edges and the permittivity, and pydefect 0.10.1 for the correction"}, "notes": ["Charges from +1 to −1 were calculated, in a supercell of 56 atoms whose images lie 10.8 Å apart. There, at one mean-value k-point, away from Γ, VASP relaxed five defect structures with PBEsol, and then, with r²SCAN+rVV10, the best at each charge that the defect held. A relaxation stops, often at its first step in the second functional, once it is predicted to gain under 4 meV more in the first or 8 meV in the second, and that gain is counted. One that runs out of steps may have up to 50 meV left. The size correction (after Kumagai and Oba) uses a static permittivity of 5.0 to 7.5 by axis.", "The remaining notes are on the crystal's structure and ground state.", "r²SCAN+rVV10 puts Cu's and Ag's filled d levels too high, so such a compound's gap is typically 0.6 to 1.1 eV too narrow, and can close."], "caution": "Some of these results are doubtful; see the notes after them.", "structure": {"cell": {"a": 5.393, "c": 10.119}, "sites": [["Cu", "4c", 0, 0.5, 0], ["W", "2a", 0, 0, 0], ["S", "8i", 0.239, 0.239, 0.1274]], "relaxed_in": "r²SCAN+rVV10", "starting_structure": "a measured one from the Crystallography Open Database"}, "values": {"host_band_gap_eV": 2.33, "stable_charges": [0, -1], "transition_levels": [{"charges": "0/-1", "above_valence_band_eV": 0.2, "below_conduction_band_eV": 2.13, "kind": "probably a shallow acceptor"}], "formation_energy_with_fermi_level_at_valence_band_top_eV": {"0": 1.61, "-1": 1.81}, "formation_energy_with_fermi_level_in_mid_gap_eV": 0.65, "growth_for_these_energies": {"favours_the_defect": "most", "chemical_potentials_from_elements_at_0_K_eV": {"Cu": -0.52}, "in_equilibrium_with": ["the phases into which the crystal would decompose, in its place", "solid CuS from our own calculations", "solid CuS₂ from the Materials Project"]}, "opposite_growth": {"chemical_potentials_from_elements_at_0_K_eV": {"Cu": -0.17}, "in_equilibrium_with": ["the phases into which the crystal would decompose, in its place", "solid CuS from our own calculations", "solid Cu₃S₂ (structure by analogy)"], "adds_to_formation_energy_eV": 0.35}, "unpaired_electrons": {"0": 1, "-1": 0}}, "ground_state": {"method": "r²SCAN+rVV10", "program": "our DFT code", "energy_above_hull_meV_per_atom": 39, "magnetic_order": "none"}, "repeats": [{"of": "the study of a defect", "report": ["With r²SCAN+rVV10, our DFT code recomputed the charge states that are stable or nearly so, on VASP's structures, with its own PAW files and elemental energies. The conditions of growth, the permittivity and HSE06's shift of the band edges weren't recomputed. Our DFT code's orbitals weren't examined, so VASP's runs decide which states count, and which of them move with a band edge. VASP's values are in brackets. Counting from the valence-band top, it has (0/−1) at 0.20 eV (0.20 eV). The defect's formation energy in mid-gap is 0.61 eV (0.65 eV), and its emission peaks at 2.10 eV (2.10 eV). The band is 0.08 eV wide (0.09 eV) at 300 K. The light is that of the transition that was picked from VASP's levels, and its relaxation is 0.02 eV (0.03 eV).", "VASP finds no donor level, and the states that our DFT code repeated give none.", "The light's figures are only for information in both codes.", "The repeat doesn't remove any doubt that the notes give."], "run_times": {"this_calculation": ["Our DFT code, r²SCAN+rVV10 single point, 5 runs (1 k-point): from 15 s (55 atoms, charged cell) to 30 s (55 atoms, spin-polarised) on 4 vCPUs (AMD EPYC), summing to 1.7 min.", "pydefect, finite-size charge corrections, 3 runs: 2 to 3 s each on 4 vCPUs (AMD EPYC), summing to 7 s.", "Our DFT code, r²SCAN+rVV10 single point with band energies, 2 runs (7 atoms, 147 k-points): 7 s (bands at 4 k-points) and 9 s (bands at 26 k-points) on 4 vCPUs (AMD EPYC).", "Together these used 8.3 vCPU-minutes."]}}], "notes_on_the_results": {"notes": ["Aligned by the mean electrostatic potential, HSE06's valence-band top lies 0.50 eV below r²SCAN+rVV10's, and its conduction-band bottom 0.23 eV above r²SCAN+rVV10's, whose gap is 1.60 eV with the supercell's settings. These values leave out spin–orbit coupling, which narrows the ground state's gap by 0.02 eV. Unless it is said below, a deep level stays put while those edges move, so its depth changes by that edge's shift.", "At a charge of 0 the hole has a wide orbital made of the band's own states, so that hole's energy is counted from the valence-band top, and moves with it from r²SCAN to HSE06.", "At a charge of −1, its 4 nearest S (at first 2.30 Å away) move by under 0.05 Å on average, and its 2 nearest W (at first 2.70 Å away) move by under 0.05 Å on average. At a charge of 0, with one unpaired electron, its 4 nearest S (at first 2.30 Å away) move by under 0.05 Å on average, and its 2 nearest W (at first 2.70 Å away) move by under 0.05 Å on average.", "These energies put the crystal 39 meV per atom above its competing phases of other formulas, so it is taken as level with them, which narrows the chemical potentials' range or fixes them.", "The following capture's numbers are only for information, and aren't settled, since a carrier has a wide orbital, which so small a cell confines. At a charge of 0 the defect can capture an electron from the conduction-band bottom, which frees 2.13 eV. The atoms then move, by 0.7 amu^½ Å in mass-weighted distance, and give 0.03 eV to phonons, so the emission peaks at 2.10 eV. They relax too little within the cell for the phonons' energy to be told from noise, but by a classical estimate the band is 0.09 eV wide at half its height at 300 K. As it came, that energy is 24 meV, for a Huang–Rhys factor of 1.1, which is only for information. The two states' parabolas cross 41.5 eV up, which is the classical barrier to capture without light. Any error in HSE06's gap passes into these energies.", "With the Fermi level at the valence-band top, the formation energy is 1.89 eV at a charge of +1. By these runs that charge is never stable, and in a larger cell the defect may not keep it.", "With the Fermi level less than 0.52 eV below the conduction-band bottom its energy is below zero, so it would form until it had pushed the Fermi level back.", "The level (0/−1) is probably shallow, since nearly all of its depth is the correction for the cell's size."], "on_the_method": {"known_error": "This sort of defect wasn't checked systematically, but donors' levels deeper than 0.1 eV were 0.4 eV from measured ones on average, and anion vacancies' 0.6 eV; formation energies were 0.5 eV off for Schottky and Frenkel pairs, nearly all in halides, and a like calculation of neutral oxygen vacancies was 0.8 eV off."}}, "run_times": {"this_property": ["Our DFT code, r²SCAN single point, 2 runs (7 atoms): 7 s (75 k-points) and 10 s (245 k-points) on 4 vCPUs (AMD EPYC).", "Our DFT code, r²SCAN single point with band energies, 3 runs (7 atoms, 75 k-points): from 9 s (bands at 12 k-points) to 14 s (bands at 63 k-points) on 4 vCPUs (AMD EPYC), summing to 34 s.", "Our DFT code, HSE06 single point with band energies (7 atoms, 75 k-points, bands at 5 k-points): 45 s on 16 vCPUs (AMD EPYC).", "Our DFT code, r²SCAN single point with band energies (7 atoms, 147 k-points, bands at 4 k-points): 9 s on 4 vCPUs (AMD EPYC).", "Our DFT code, r²SCAN DFPT Γ-point phonons, permittivity and Born charges with their ground state (7 atoms, 5×5×5 k-mesh, further k-points of its own for the field's response): 22 s on 16 vCPUs (AMD EPYC).", "pydefect, finite-size charge corrections, 8 runs: 2 to 3 s each on 4 vCPUs, summing to 17 s.", "Its runs, timed or not, include those on the perfect crystal, and any on an element, but not those behind its hull of competing phases."]}}